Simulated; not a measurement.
{"formula": "Tl2CdBr8", "space_group": "C2/m", "property": "effective masses", "method": {"name": "r²SCAN+rVV10 without spin–orbit coupling or phonons, as the bare bands' conductivity masses, averaged over each edge's carriers at 300 K", "program": "The DFT code and BoltzTraP2 26.3.1", "known_error": "In our tests against HSE06 with spin–orbit coupling, r²SCAN's mean masses were 8% off for the electrons of 12 semiconductors and 13% off for the holes of nine, which were mostly too light."}, "notes": ["A carrier's mass is the harmonic mean over directions.", "The distance to the next band is the least at one k-point, among the states within 0.1 eV of the edge.", "Spin–orbit coupling on its heavy atoms can change the masses markedly.", "Coordinates of k are in the reciprocal axes of the conventional cell.", "The remaining notes are on the crystal's structure and ground state.", "The gap of a halide in r²SCAN+rVV10 is typically 25 to 35% too narrow, by our tests."], "caution": "Some of these results are doubtful; see the notes after them.", "values": {"electron_mass_mₑ": 0.41, "electron_masses_by_direction_mₑ": {"along a": 0.28, "along b": 0.41, "normal to the ab plane": 0.77}, "electron_density_of_states_mass_mₑ": 0.42, "effective_density_of_conduction_states_at_300_K_per_cm3": 6.7e+18, "conduction_bottom_at": "Γ", "distance_to_the_next_conduction_band_eV": 0.4, "hole_mass_mₑ": 1.8, "hole_masses_by_direction_mₑ": {"along b": 0.71, "at 24° from [101]": 7.8, "at 16° from [10−1]": 8.7}, "hole_density_of_states_mass_mₑ": 4.3, "effective_density_of_valence_states_at_300_K_per_cm3": 2.3e+20, "valence_top_at": "near k = (0.34, 0, −0.04)", "distance_to_the_next_valence_band_eV": 0.01}, "structure": {"cell": {"a": 14.111, "b": 7.842, "c": 6.628, "beta": 86.38}, "sites": [["Tl", "4i", 0.1792, 0, 0.3896], ["Cd", "2a", 0, 0, 0], ["Br", "4i", 0.1792, 0, 0.784], ["Br", "4i", 0.3528, 0, 0.2667], ["Br", "8j", 0.0751, 0.2454, 0.2449]], "relaxed_in": "r²SCAN+rVV10", "starting_structure": "a calculated one from the Alexandria database"}, "ground_state": {"method": "r²SCAN+rVV10", "program": "dft", "energy_above_hull_meV_per_atom": 49, "magnetic_order": "none"}, "notes_on_the_results": {"notes": ["HSE06 puts the valence top at Γ, so the holes' masses may differ from these.", "With spin–orbit coupling the valence top is at Γ, so the holes' masses may differ from these.", "The remaining notes are on the crystal's structure and ground state.", "The crystal's relaxation moved far from the starting structure."]}, "run_times": {"this_property": ["r²SCAN+rVV10 single point with band energies, 6 runs (11 atoms, 30 k-points): from 5 s (bands at 136 k-points) to 19 s (bands at 255 k-points) on 16 vCPUs, summing to 78 s.", "r²SCAN+rVV10 single point with band energies (11 atoms, 30 k-points, bands at 1 k-point): 10 s on 4 vCPUs (Intel Xeon).", "BoltzTraP2, band interpolation and Boltzmann transport (11 atoms, 9 bands, 686 irreducible k-points): 23 s on 4 vCPUs (Intel Xeon).", "Together these used 23 vCPU-minutes."]}}